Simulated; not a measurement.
{"formula": "TlBa2DyS5", "space_group": "Cmc2_1", "property": "effective masses", "method": {"name": "r²SCAN+rVV10 without spin–orbit coupling or phonons, as the bare bands' conductivity masses, averaged over each edge's carriers at 300 K", "program": "Our DFT code and BoltzTraP2 26.3.1", "known_error": "We have no test with 4f electrons in the core, and in our tests against HSE06 with spin–orbit coupling, r²SCAN's mean masses were 8% off for the electrons of 12 semiconductors and 13% off for the holes of nine, which were mostly too light."}, "notes": ["A carrier's mass is the harmonic mean over directions.", "The distance to the next band is the least at one k-point, among the states within 0.1 eV of the edge.", "Spin–orbit coupling on its heavy atoms can change the masses markedly.", "Real 4f levels, which are left out, can lie within the gap, and then take the place of a band edge.", "The remaining notes are on the crystal's structure and ground state.", "Dy is calculated as trivalent, with its 4f electrons held in the core, so their moment and levels are left out. Its PAW file is pslibrary's, regenerated with an added f projector that was set by agreement with VASP.", "Without spin–orbit coupling, a narrow gap in r²SCAN+rVV10 of a compound of Sb, Te, Hg or Tl can be too wide as well as too narrow.", "The ground state's values with spin–orbit coupling are our DFT code's without it, plus the changes that VASP finds in r²SCAN, since our DFT code can't add it with our PAW files that hold 4f electrons in the core."], "values": {"electron_mass_mₑ": 0.27, "electron_masses_by_direction_mₑ": {"along a": 0.19, "along c": 0.27, "along b": 0.48}, "electron_density_of_states_mass_mₑ": 0.27, "effective_density_of_conduction_states_at_300_K_per_cm3": 3.6e+18, "conduction_bottom_at": "Γ", "distance_to_the_next_conduction_band_eV": 1.01, "hole_mass_mₑ": 2.4, "hole_masses_by_direction_mₑ": {"along b": 1.7, "along a": 3.0, "along c": 3.0}, "hole_density_of_states_mass_mₑ": 3.1, "effective_density_of_valence_states_at_300_K_per_cm3": 1.3e+20, "valence_top_at": "Γ", "distance_to_the_next_valence_band_eV": 0.0}, "structure": {"cell": {"a": 4.124, "b": 17.976, "c": 12.899}, "sites": [["Tl", "4a", 0, 0.0386, 0], ["Ba", "4a", 0, 0.3626, 0.1359], ["Ba", "4a", 0, 0.3828, 0.7606], ["Dy", "4a", 0, 0.2883, 0.432], ["S", "4a", 0, 0.0072, 0.6786], ["S", "4a", 0, 0.1417, 0.4455], ["S", "4a", 0, 0.1854, 0.0742], ["S", "4a", 0, 0.21, 0.7939], ["S", "4a", 0, 0.4475, 0.3865]], "relaxed_in": "r²SCAN+rVV10", "starting_structure": "a calculated one from the Alexandria database"}, "ground_state": {"method": "r²SCAN+rVV10", "program": "our DFT code", "energy_above_hull_meV_per_atom": 0, "magnetic_order_without_4f_moments": "none"}, "run_times": {"this_property": ["Our DFT code, r²SCAN+rVV10 single point with band energies, 6 runs (18 atoms, 20 k-points): from 8 s (bands at 28 k-points) to 49 s (bands at 320 k-points) on 16 vCPUs (AMD EPYC), summing to 2.6 min.", "BoltzTraP2, band interpolation and Boltzmann transport (18 atoms, 9 bands, 472 irreducible k-points): 13 s on 4 vCPUs (AMD EPYC).", "Together these used 43 vCPU-minutes."]}}